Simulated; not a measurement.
{"formula": "ErOCl", "space_group": "R-3m", "property": "refractive index and optical absorption", "method": {"name": "r²SCAN+rVV10 by independent particles, moved to HSE06's gap, without excitons, local fields, phonons or spin–orbit coupling", "program": "our DFT code", "known_error": "We have no test with 4f electrons held in the core, and in our tests on 54 other crystals with direct gaps over 1.2 eV, it missed the refractive index measured below the gap by 3% on average."}, "notes": ["Local fields would lower the index and the absorption most for light polarised perpendicular to its layers. In our tests on four layered semiconductors, that index less the one within the layers was 0.2 to 0.6 too high, so a large birefringence may be half the real one, and a small one many times too small or of the wrong sign. The 4f electrons of Er are held in the core, so every transition from or to them is missing, and the real crystal can absorb light below these onsets.", "Coordinates of k are in the reciprocal axes of the conventional cell.", "The remaining notes are on the crystal's structure and ground state.", "Er is calculated as trivalent, with its 4f electrons held in the core, so their moment and levels are left out. Its PAW file is pslibrary's, regenerated with an added f projector that was set by agreement with VASP.", "The gap in r²SCAN+rVV10 is usually too narrow, but the 4f levels that are left out, above all Pr's and Tb's, can really lie inside a wide gap, and make the real one narrower still."], "caution": "The crystal's structure or ground state is in some doubt; see the notes after the results.", "structure": {"cell": {"a": 3.725, "c": 27.746}, "sites": [["Er", "6c", 0, 0, 0.2173], ["O", "6c", 0, 0, 0.1366], ["Cl", "6c", 0, 0, 0.3875]], "relaxed_in": "r²SCAN+rVV10", "starting_structure": "a calculated one from the Open Quantum Materials Database"}, "values": {"refractive_index_at_long_wavelengths": 1.85, "electronic_permittivity": 3.41, "refractive_index_at_589_nm": 1.87, "refractive_index_at_589_nm_by_polarisation": {"across c": 1.88, "along c": 1.86}, "birefringence_at_long_wavelengths": 0.022, "birefringence_at_589_nm": 0.024, "abbe_number": 51, "onset_of_direct_absorption_at_1_per_μm_eV": 6.57, "onset_above_band_gap_eV": 0.64, "onset_of_direct_absorption_at_10_per_μm_eV": 7.04, "direct_absorption_at_589_nm_per_μm": 0, "efficiency_of_an_ideal_solar_cell_0.5_μm_thick_by_direct_absorption_percent": 0.0}, "ground_state": {"method": "r²SCAN+rVV10", "program": "our DFT code", "energy_above_hull_meV_per_atom": 0, "magnetic_order_without_4f_moments": "none"}, "notes_on_the_results": {"notes": ["Every transition is moved up by 1.05 eV, which makes the least direct gap 6.44 eV, as in HSE06. The band gap in HSE06 is 5.93 eV, and without phonons nothing is absorbed between the two.", "The transition across r²SCAN+rVV10's least direct gap, at a point near k = (0.33, 0.33, 0), is weak: its Kane energy 2|p|²/m is 0.03 eV, as a mean over polarisations (0.00 across c and 0.08 along c). The first transition at that point whose mean Kane energy is 1 eV or more lies 2.45 eV higher.", "Some polarisation reaches 1 per μm at 6.51 eV, and at 6.85 eV all of them do, a spread of 0.34 eV. By axis, it is first reached at 6.85 eV across c and 6.51 eV along c.", "Up to 13 eV, the mean ε₂, smoothed by 0.1 eV, has peaks of 5.7 at 8.9 eV, 6.4 at 10.3 eV and 9.0 at 11.3 eV.", "The onsets share the error of HSE06's gap. In our tests on crystals other than halides to which it gave 4 to 6 eV, HSE06 missed 14 measured band gaps by 0.4 eV on average, nearly always too narrow, and 28 edges of absorption by as much, either way.", "The remaining notes are on the crystal's structure and ground state.", "Learned potentials relaxed some other structures of this formula and put them higher, and DFT didn't calculate them, so one may still be lower."]}, "run_times": {"this_property": ["Our DFT code, HSE06 single point with band energies (6 atoms, 50 k-points, bands at 4 k-points): 22 s on 16 vCPUs (Intel Xeon).", "Our DFT code, r²SCAN+rVV10 single point with independent-particle optics (6 atoms, 169 k-points, 57 bands, k·p interpolation between the k-points): 28 s on 4 vCPUs (Intel Xeon).", "Our DFT code, r²SCAN+rVV10 single point with independent-particle optics (6 atoms, 169 k-points, 1 k-point for the optics, 24 empty bands): 15 s on 4 vCPUs (Intel Xeon).", "Together these used 8.7 vCPU-minutes."]}}